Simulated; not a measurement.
{"series": "Sb on B's site in different crystals, at a charge of 0, as a scatterer of heat", "what_changes": "the host, in order of its own conductivity", "about": "These values are gathered from the members' own records, and the series may have further members that aren't given here. A pair of members is compared in the methods that have both. The methods disagree on it if two put it in opposite orders, each by more than any stated margin, and it's otherwise too close to tell if one is within that margin. Signs are counted likewise. A percentage is null where the mean size is within the margin. Agreement between methods doesn't show that they're right.", "quantities": [{"quantity": "the thermal resistivity that 1e20 defects per cm³ add at 300 K, in m K/kW", "methods_and_checks": ["Each value is from VASP's force constants in that method, our T-matrix for one defect, and phono3py's Boltzmann equation, with our own sum over the three lowest branches. HSE06 and PBEsol take part of their force constants from r²SCAN, so the three aren't independent. Scattering by free carriers is left out, and for dopants that give them the measured added resistivity is typically four times r²SCAN's. For other impurities r²SCAN's is typically off by a factor of 1.6, either way. Both missed our pass mark of 1.5. Defects nearly always lower the conductivity, so the tally of signs says little here."], "members": [{"member": "BP", "note": "It's rough in every method, for a reason that its own record gives.", "r²SCAN": 5.64, "HSE06": 5.29, "PBEsol": 5.44}, {"member": "cubic BN", "r²SCAN": 3.78, "HSE06": 3.42, "PBEsol": 3.38}, {"member": "BAs", "note": "It's rough in every method, for a reason that its own record gives.", "r²SCAN": 11.2, "HSE06": 10.6, "PBEsol": 10.5}], "agreement": {"all methods": {"on_each_member's_sign": {"agree": 3, "disagree": 0}, "on_each_pair's_order": {"agree": 3, "disagree": 0}}, "HSE06 against r²SCAN": {"on_each_member's_sign": {"agree": 3, "disagree": 0}, "on_each_pair's_order": {"agree": 3, "disagree": 0}, "mean_difference": -0.437, "mean_absolute_difference_as_percent_of_the_mean_size": 6.4, "mean_absolute_difference_in_changes_between_members_as_percent_of_their_mean_size": 3.4}, "PBEsol against r²SCAN": {"on_each_member's_sign": {"agree": 3, "disagree": 0}, "on_each_pair's_order": {"agree": 3, "disagree": 0}, "mean_difference": -0.433, "mean_absolute_difference_as_percent_of_the_mean_size": 6.3, "mean_absolute_difference_in_changes_between_members_as_percent_of_their_mean_size": 6.7}}}, {"quantity": "the fall in the conductivity, as a mean over directions, at 300 K with 1e20 defects per cm³, in per cent", "methods_and_checks": ["Each value is from VASP's force constants in that method, our T-matrix for one defect, and phono3py's Boltzmann equation, with our own sum over the three lowest branches. HSE06 and PBEsol take part of their force constants from r²SCAN, so the three aren't independent. Scattering by free carriers is left out, and for dopants that give them the measured added resistivity is typically four times r²SCAN's. For other impurities r²SCAN's is typically off by a factor of 1.6, either way. Both missed our pass mark of 1.5. Defects nearly always lower the conductivity, so the tally of signs says little here."], "members": [{"member": "BP", "note": "It's rough in every method, for a reason that its own record gives.", "r²SCAN": 71.8, "HSE06": 73.1, "PBEsol": 72.1}, {"member": "cubic BN", "r²SCAN": 74.9, "HSE06": 75.0, "PBEsol": 74.1}, {"member": "BAs", "note": "It's rough in every method, for a reason that its own record gives.", "r²SCAN": 94.2, "HSE06": 94.5, "PBEsol": 92.9}], "agreement": {"margin": 1.0, "all methods": {"on_each_member's_sign": {"agree": 3, "disagree": 0}, "on_each_pair's_order": {"agree": 3, "disagree": 0}}, "HSE06 against r²SCAN": {"on_each_member's_sign": {"agree": 3, "disagree": 0}, "on_each_pair's_order": {"agree": 3, "disagree": 0}, "mean_difference": 0.567, "mean_absolute_difference_as_percent_of_the_mean_size": 0.7, "mean_absolute_difference_in_changes_between_members_as_percent_of_their_mean_size": 5.4}, "PBEsol against r²SCAN": {"on_each_member's_sign": {"agree": 3, "disagree": 0}, "on_each_pair's_order": {"agree": 3, "disagree": 0}, "mean_difference": -0.6, "mean_absolute_difference_as_percent_of_the_mean_size": 1.0, "mean_absolute_difference_in_changes_between_members_as_percent_of_their_mean_size": 7.1}}}, {"quantity": "the guest's mean stiffness against being moved alone, as a change in per cent from that of the atom that it replaces", "methods_and_checks": ["Each value is from VASP's force constants in that method, our T-matrix for one defect, and phono3py's Boltzmann equation, with our own sum over the three lowest branches. HSE06 and PBEsol take part of their force constants from r²SCAN, so the three aren't independent. Scattering by free carriers is left out, and for dopants that give them the measured added resistivity is typically four times r²SCAN's. For other impurities r²SCAN's is typically off by a factor of 1.6, either way. Both missed our pass mark of 1.5."], "members": [{"member": "BP", "note": "It's rough in every method, for a reason that its own record gives.", "r²SCAN": 2.0, "HSE06": 0.0, "PBEsol": -2.0}, {"member": "cubic BN", "r²SCAN": 38.0, "HSE06": 37.0, "PBEsol": 33.0}, {"member": "BAs", "note": "It's rough in every method, for a reason that its own record gives.", "r²SCAN": -2.0, "HSE06": -4.0, "PBEsol": -5.0}], "agreement": {"margin": 2.0, "all methods": {"on_each_member's_sign": {"agree": 1, "disagree": 0, "too_close_to_tell": 2}, "on_each_pair's_order": {"agree": 3, "disagree": 0}}, "HSE06 against r²SCAN": {"on_each_member's_sign": {"agree": 1, "disagree": 0, "too_close_to_tell": 2}, "on_each_pair's_order": {"agree": 3, "disagree": 0}, "mean_difference": -1.67, "mean_absolute_difference_as_percent_of_the_mean_size": 11.9, "mean_absolute_difference_in_changes_between_members_as_percent_of_their_mean_size": 2.5}, "PBEsol against r²SCAN": {"on_each_member's_sign": {"agree": 1, "disagree": 0, "too_close_to_tell": 2}, "on_each_pair's_order": {"agree": 3, "disagree": 0}, "mean_difference": -4.0, "mean_absolute_difference_as_percent_of_the_mean_size": 28.6, "mean_absolute_difference_in_changes_between_members_as_percent_of_their_mean_size": 5.0}}}]}